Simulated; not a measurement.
{"formula": "Mg3Pd2AuGa3", "space_group": "P-62m", "property": "plasma frequency and Fermi velocity", "method": {"name": "r²SCAN", "program": "The DFT code and BoltzTraP2 26.3.1", "known_error": "In our tests on 28 metals, its plasma frequencies missed the measured ones by 13% in the median and were mostly too high, most of all in the magnets Fe and FeSn, at 1.7 and 2.6 times the measured."}, "notes": ["BoltzTraP2 interpolated the bands from 132 irreducible k-points. The sums over the Fermi surface are at 300 K, without spin–orbit coupling. The plasma frequency is Drude's, unscreened. All electrons are taken to have one mean free path λ, which isn't calculated. Correlations that make electrons heavier are left out."], "values": {"plasma_frequency_eV": 5.36, "rms_fermi_velocity_1e5_m_per_s": 8.08, "resistivity_times_mean_free_path_1e-16_ohm_m2": 15.6, "lowest_plasma_frequency_eV": 4.59, "highest_plasma_frequency_eV": 5.7, "resistivity_times_mean_free_path_along_best_axis_1e-16_ohm_m2": 14.8, "resistivity_times_mean_free_path_along_worst_axis_1e-16_ohm_m2": 17.5}, "structure": {"cell": {"a": 7.364, "c": 3.217}, "sites": [["Mg", "3f", 0.3812, 0, 0], ["Pd", "2d", "1/3", "2/3", 0.5], ["Au", "1a", 0, 0, 0], ["Ga", "3g", 0.7043, 0, 0.5]], "relaxed_in": "r²SCAN", "starting_structure": "a calculated one from the Open Quantum Materials Database"}, "ground_state": {"method": "r²SCAN", "program": "dft", "energy_above_hull_meV_per_atom": 47, "magnetic_order": "none"}, "notes_on_the_results": {"notes": ["The plasma frequency is 5.70 eV in the ab plane and 4.59 along c, with a root mean square of 5.36. On their own k-mesh, these sums have 0.28 states per eV and atom at the Fermi level.", "The resistivity times λ is 14.8 × 10⁻¹⁶ Ω m² in the ab plane and 17.5 along c, with a harmonic mean of 15.6."]}, "run_times": {"this_property": ["r²SCAN single point with band energies, 2 runs (9 atoms, 324 k-points): 22 s (bands at 64 k-points) and 28 s (bands at 132 k-points) on 4 vCPUs (AMD EPYC).", "r²SCAN single point with band energies (9 atoms, 324 k-points, bands at 320 k-points): 21 s on 16 vCPUs (AMD EPYC).", "BoltzTraP2, band interpolation and Boltzmann transport, 2 runs (9 atoms, 6 bands): 11 s (64 irreducible k-points) and 12 s (132 irreducible k-points) on 4 vCPUs (AMD EPYC).", "Together these used 10 vCPU-minutes."]}}